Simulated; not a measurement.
{"formula": "AgGaI3Br", "space_group": "P1", "property": "refractive index and optical absorption", "method": {"name": "r²SCAN+rVV10 by independent particles, moved to HSE06's gap, without excitons, local fields, phonons or spin–orbit coupling", "program": "dft", "known_error": "In our tests on 54 crystals with direct gaps over 1.2 eV, it missed the refractive index measured below the gap by 3% on average, while Abbe numbers were about a quarter too high, and absorption near the edge was often only half the measured."}, "notes": ["If p, d or f levels of I form a band edge, spin–orbit coupling mixes them, which can brighten a weak or forbidden transition, though not one that parity forbids, and can shrink the spread between polarisations.", "The onsets share the error of HSE06's gap. In our tests on 80 compounds of Cu or Ag, HSE06 missed the measured gap by 0.35 eV on average, and was usually too narrow.", "Coordinates of k are in the reciprocal axes of the conventional cell.", "The remaining notes are on the crystal's structure and ground state.", "r²SCAN+rVV10 puts Cu's and Ag's filled d levels too high, so such a compound's gap is typically 1 to 2 eV too narrow, and can close.", "With spin–orbit coupling a gap in r²SCAN+rVV10 is usually too narrow, so it needn't be nearer the real one than the gap without."], "caution": "Some of these results are doubtful; see the notes after them.", "values": {"refractive_index_at_long_wavelengths": 2.06, "electronic_permittivity": 4.25, "refractive_index_at_589_nm": 2.14, "refractive_index_at_589_nm_by_polarisation": {"at 15° from c": 2.11, "at 46° from b": 2.16, "at 53° from a": 2.17}, "birefringence_at_long_wavelengths": 0.052, "birefringence_at_589_nm": 0.063, "abbe_number": 17, "onset_of_direct_absorption_at_1_per_μm_eV": 3.54, "onset_above_band_gap_eV": 0.07, "onset_of_direct_absorption_at_10_per_μm_eV": 3.84, "direct_absorption_at_589_nm_per_μm": 0, "efficiency_of_an_ideal_solar_cell_0.5_μm_thick_by_direct_absorption_percent": 1.1}, "structure": {"cell": {"a": 6.193, "b": 6.215, "c": 7.184, "alpha": 64.14, "beta": 64.51, "gamma": 88.51}, "sites": [["Ag", "1a", 0, 0, 0], ["Ga", "1a", 0.7571, 0.2561, 0.5003], ["I", "1a", 0.1452, 0.1595, 0.2463], ["I", "1a", 0.4216, 0.8725, 0.7406], ["I", "1a", 0.6103, 0.6028, 0.2541], ["Br", "1a", 0.8457, 0.3733, 0.7358]], "relaxed_in": "r²SCAN+rVV10", "starting_structure": "a calculated one from the Open Quantum Materials Database"}, "ground_state": {"method": "r²SCAN+rVV10", "program": "dft", "energy_above_hull_meV_per_atom": 2, "magnetic_order": "none"}, "notes_on_the_results": {"notes": ["Every transition is moved up by 0.71 eV, which makes the least direct gap 3.49 eV, as in HSE06. That is also its band gap, to within 0.02 eV.", "The transition across r²SCAN+rVV10's least direct gap, at the zone-boundary point k = (0.5, 0.5, 0.5), is weak: its Kane energy 2|p|²/m is 0.15 eV, as a mean over polarisations. The first transition at that point whose mean Kane energy is 1 eV or more lies 1.11 eV higher.", "Some polarisation reaches 1 per μm at 3.52 eV, and at 3.67 eV all of them do, a spread of 0.14 eV. The first polarisation lies at 26° from b and the last at 36° from a, 89° apart.", "Up to 10 eV, the mean ε₂, smoothed by 0.1 eV, has peaks of 2.4 at 4.1 eV, 5.9 at 7.5 eV and 6.4 at 8.5 eV.", "Spin–orbit coupling, which is left out, narrows the least direct gap by 0.30 eV, and may move the onsets by as much. A solar cell's efficiency could be far from this one."]}, "run_times": {"this_property": ["HSE06 single point with band energies (6 atoms, 48 k-points, bands at 5 k-points): 49 s on 16 vCPUs (Intel Xeon).", "r²SCAN+rVV10 single point with independent-particle optics (6 atoms, 96 k-points, 48-point k-mesh for the optics, 83 bands, k·p interpolation between the k-points): 68 s on 4 vCPUs (AMD EPYC).", "r²SCAN+rVV10 single point with independent-particle optics (6 atoms, 96 k-points, 1 k-point for the optics, 16 empty bands): 55 s on 4 vCPUs (AMD EPYC).", "Together these used 21 vCPU-minutes."]}}